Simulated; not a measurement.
{"formula": "ZnMoF6", "space_group": "R-3", "property": "relaxed structure and formation energy", "method": {"name": "r²SCAN+U (U = 2.7 eV on Mo)", "program": "dft", "known_error": "On oxides and halides with a U in our tests, it missed measured formation enthalpies by 0.03 eV per atom and volumes by 1% on average. Its competing phases and elements may have used any of our builds. Put on one zero, their energies agreed within 0.13 meV per atom in nine of ten, but about one magnetic run in fifty ended in another state."}, "notes": ["A learned potential took the relaxation's first steps, and DFT finished it. No distortion of lower symmetry was looked for, except any that an order of spins or orbitals brings, so the crystal may be unstable against one.", "The hull is built from a list of measured and predicted phases of these elements, in the same method. Most of those were relaxed by a learned potential and then loosely by DFT, which in a few left the potential's cell as it was.", "The energies of the metals with a U, and of O₂, F₂ and Cl₂, each have a shift that is fitted to measured formation enthalpies.", "In our tests on fluorides of Cr and Co, the method favoured the metal's higher valence by about 0.2 eV per metal atom, which bears on the energy above the hull.", "The formation energy is relative to hcp Zn, Mo's fitted energy and F₂'s fitted energy.", "Our list of phases has no other structure of this formula, so none was compared.", "The relaxed crystal is itself among the listed phases, one from the Materials Project.", "The gap in r²SCAN+U may be too narrow, but a U on Mo or W can also open a gap in a crystal that is really a metal.", "r²SCAN+U can choose the wrong magnetic order, or give one to a crystal that really has none."], "caution": "Some of these results are doubtful; see the notes after them.", "structure": {"cell": {"a": 5.077, "c": 14.115}, "sites": [["Zn", "3a", 0, 0, 0], ["Mo", "3b", 0, 0, 0.5], ["F", "18f", 0.0075, 0.3733, 0.2498]], "relaxed_in": "r²SCAN+U (U = 2.7 eV on Mo)", "before_relaxation": {"source": "a calculated one from the Materials Project", "space_group": "R-3", "cell": {"a": 5.052, "c": 14.097}, "sites": [["Zn", "3a", 0, 0, 0], ["Mo", "3b", 0, 0, 0.5], ["F", "18f", 0.0081, 0.3698, 0.2497]]}}, "values": {"formation_energy_eV_per_atom": -2.686, "energy_above_hull_meV_per_atom": 0, "band_gap_eV": 1.9, "gap_is_direct": false, "least_direct_gap_eV": 1.93, "density_g_per_cm3": 4.35, "volume_Å3_per_atom": 13.13, "magnetic_order": "ferromagnetic", "kind_of_order_is_decided_in_this_method": false, "net_moment_μB_per_formula_unit": 2.0, "dimensions_of_bonding": 3, "is_polar": false, "nearest_neighbours_Å": {"Mo–F": 1.97, "Zn–F": 2.02}, "neighbours": {"Zn": "6 F at 2.02 Å [ZnF₆ octahedron]", "Mo": "6 F at 1.97 Å [MoF₆ octahedron]", "F": "1 Mo at 1.97 Å and 1 Zn at 2.02 Å (Mo–F–Zn 141°)"}, "shortest_distances_of_other_pairs_Å": {"Zn–Mo": 3.76}, "lowest_mixture_of_other_formulas": [{"formula": "ZnMo2F12", "space_group": "P-1", "share_of_atoms": 0.469, "formation_energy_eV_per_atom": -2.623, "structure_is_by_analogy": true}, {"formula": "ZnF2", "space_group": "P4_2/mnm", "share_of_atoms": 0.281, "formation_energy_eV_per_atom": -2.605, "structure_is_from": "the Materials Project"}, {"formula": "MoF3", "space_group": "R-3c", "share_of_atoms": 0.25, "formation_energy_eV_per_atom": -2.795, "structure_is_from": "the Materials Project"}], "energy_above_that_mixture_meV_per_atom": -25}, "notes_on_the_results": {"notes": ["Another state ties with parallel spins, which are shown by convention.", "The lowest orders that were compared lie within 1 meV per magnetic atom of each other, so in this method the crystal would order only below about 10 K, if at all, unless other pairs of spins couple more strongly.", "Through its 6 F, Zn shares corners with 6 Mo. Through its 6 F, Mo shares corners with 6 Zn.", "The magnetic order is undecided, since the lowest states are too close to rank with confidence.", "The gap depends on the order: in r²SCAN+U and on the same k-points, another state, with opposed spins and no net moment, has a gap that is 0.05 eV wider.", "Occupations of the d shells' natural orbitals, out of 1 for each spin, with U = 2.7 eV on Mo: Mo, majority 0.97 × 2, 0.29 × 2, 0.22 and minority 0.26 × 2, 0.18, 0.14 × 2.", "The electrons with a U may settle in several states, and this is the lowest that a search found in this cell.", "The band gap is indirect, from the zone-boundary point k = (0, 0.5, 1) to the zone-boundary point k = (0.5, 0, 0.5). Both edges of the gap belong to the majority spin. The least direct gap within one spin lies at Γ. Here k is in the reciprocal axes of the conventional cell."]}, "run_times": {"relaxation_and_ground_state": ["r²SCAN+U single point, 9 runs (spin-polarised): from 6 s (8 atoms, 98 k-points) to 18 s (8 atoms, 8×8×8 k-mesh) on 4 vCPUs (AMD EPYC), summing to 89 s.", "r²SCAN+U single point (16 atoms, 256 k-points, spin-polarised): 27 s on 16 vCPUs (AMD EPYC).", "r²SCAN+U search for the lowest filling of the orbitals, 2 runs (8 atoms, 25 k-points, spin-polarised, light settings): 4 to 18 s each on 4 vCPUs (AMD EPYC).", "r²SCAN+U relaxation (8 atoms, 98 k-points, spin-polarised, 7 steps): 13 s on 4 vCPUs (AMD EPYC).", "r²SCAN+U single point (8 atoms, 4×4×4 k-mesh, light settings): 6 s on 4 vCPUs (AMD EPYC).", "r²SCAN+U single point with band energies, 2 runs (8 atoms, 8×8×8 k-mesh, spin-polarised): 7 s (bands at 32 k-points) and 11 s (bands at 90 k-points) on 16 vCPUs (AMD EPYC).", "Together these used 21 vCPU-minutes."]}}